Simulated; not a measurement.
{"material": "amorphous Ta₃₆Al₃₅Hf₂₉ oxide", "nominal_atomic_percent": {"Al": 11.65, "Hf": 9.65, "O": 66.72, "Ta": 11.98}, "how_its_cells_were_made": "The learned potential PET-MAD-S 1.6 cooled 6 melts of about 102 atoms (starting temperature 4200 to 4500 K) at 92 to 99 K/ps, with its pressure corrected to DFT's, to 45% of their starting temperature, and then to 300 K in a few ps. VASP, in r²SCAN+rVV10 without spin, then relaxed each glass's atoms and volume at 0 K. Springs kept the hot anions from pairing. So fast a quench leaves more disorder than a real glass has, and the composition may really crystallise or unmix.", "cell": "Number 5 of 6. One cell's values scatter about the glass's.", "atoms_in_the_cell": {"Al": 11, "Hf": 10, "O": 69, "Ta": 13}, "structure": {"method": "A learned potential's quench, last relaxed in r²SCAN+rVV10 by our DFT code.", "cubic_cell_side_angstrom": 11.021, "positions_angstrom": {"Al": [[6.33, 3.97, 3.7], [4.2, 10.57, 3.11], [4.21, 2.85, 6.17], [9.97, 9.6, 7.92], [2.06, 0.35, 5.6], [10.05, 6.5, 7.01], [7.5, 5.64, 7.25], [3.5, 1.46, 8.42], [2.82, 9.0, 7.87], [1.09, 2.27, 10.33], [7.22, 0.51, 10.65]], "Hf": [[1.16, 7.92, 5.48], [0.31, 4.81, 1.06], [3.31, 7.18, 10.33], [2.11, 1.6, 2.43], [10.56, 10.4, 0.32], [8.21, 6.49, 3.1], [0.65, 4.23, 4.9], [10.41, 10.99, 3.63], [10.11, 1.83, 6.86], [8.11, 8.78, 5.51]], "O": [[5.87, 4.06, 1.92], [3.72, 0.28, 1.49], [10.08, 6.0, 10.52], [10.6, 0.17, 7.67], [2.36, 5.32, 4.7], [5.02, 6.54, 11.01], [6.6, 5.67, 4.15], [4.8, 7.06, 5.69], [1.28, 2.79, 0.96], [7.3, 6.63, 1.36], [10.8, 4.1, 3.03], [3.09, 5.58, 8.99], [1.99, 2.95, 3.94], [8.16, 1.32, 6.46], [10.68, 8.21, 6.95], [2.56, 7.37, 6.79], [8.39, 9.42, 7.31], [2.12, 9.77, 6.4], [1.76, 8.3, 9.17], [3.37, 8.93, 0.25], [0.75, 0.6, 10.36], [6.54, 1.63, 0.81], [2.88, 0.32, 4.0], [7.03, 1.39, 9.15], [9.79, 3.17, 5.17], [8.18, 4.51, 2.71], [10.21, 9.02, 9.6], [5.05, 3.94, 10.57], [1.44, 7.43, 3.49], [4.31, 8.87, 3.38], [5.91, 6.02, 7.84], [3.01, 1.51, 6.59], [4.87, 2.55, 7.92], [0.7, 3.52, 6.85], [4.73, 3.66, 4.59], [2.08, 4.99, 1.99], [10.18, 6.39, 2.07], [9.49, 7.8, 4.04], [1.56, 6.34, 10.99], [0.73, 0.23, 2.06], [9.67, 3.63, 0.48], [9.02, 5.6, 8.18], [9.48, 1.47, 2.6], [7.33, 2.52, 4.05], [5.73, 0.34, 3.36], [4.02, 1.48, 10.3], [8.32, 6.78, 6.16], [3.45, 10.62, 8.77], [6.99, 8.08, 3.75], [0.47, 3.94, 9.81], [6.4, 9.91, 5.59], [8.82, 0.03, 10.93], [0.36, 9.41, 4.33], [9.82, 9.65, 2.18], [0.03, 6.04, 5.61], [7.2, 3.94, 6.97], [3.75, 2.83, 2.14], [3.36, 4.43, 6.91], [0.36, 8.43, 0.71], [4.17, 7.92, 8.56], [5.7, 1.59, 5.96], [0.39, 0.98, 5.21], [0.52, 6.02, 8.29], [8.61, 10.62, 4.54], [4.38, 6.08, 2.84], [5.89, 10.29, 10.65], [7.51, 4.7, 10.18], [2.22, 2.61, 8.96], [9.41, 2.85, 8.5]], "Ta": [[9.15, 3.07, 3.38], [9.32, 4.28, 9.77], [3.28, 4.55, 3.29], [10.92, 8.06, 2.66], [6.85, 0.52, 4.82], [1.67, 4.43, 8.27], [6.78, 2.23, 7.54], [4.95, 2.52, 0.68], [4.14, 6.27, 7.35], [4.1, 10.52, 10.69], [0.25, 7.43, 10.0], [5.24, 7.34, 3.93], [6.29, 5.31, 0.48]]}}, "density": {"method": "The volume that VASP's r²SCAN+rVV10 gave after the learned potential's quench.", "known_error": "It was 4% from the measured density (root mean square) in 45 oxide glasses and dense films.", "g_per_cm3": 6.87}, "thermal_conductivity": {"method": "Calculated by the harmonic theory of Allen and Feldman, in r²SCAN+rVV10 without spin, by our plane-wave PAW DFT code. That relaxed the cell's atoms again at its volume, to 0.003 eV/Å, and found its force constants by perturbation theory, at 500 eV and Γ. They were interpolated to 4×4×4 wavevectors, with the long-ranged forces of the Born charges. A mode's diffusivity sums its couplings to the others by the heat flux, and we gave that sum's delta function a Gaussian's standard deviation of 1.2 meV, which is four spacings of the lower half of the modes. The modes have Bose–Einstein statistics, and the structure is frozen at every temperature. Anharmonicity, the long free paths of sound waves, any electrons' heat and a film's interfaces are left out.", "known_error": "It usually reads low, and it failed its check on films. For about 55 bulk oxide glasses at room temperature, it gave a median 0.8 of the measured value, and 0.65 to 1.1 for eight in ten. About a quarter of those were measured as diffusivities, which we multiplied by our own heat capacities. For 19 oxide and nitride films the median was 0.8 too, but that range was 0.5 to 1.6, and it predicted the changes between one laboratory's films no better than assuming none. In–Zn and In–Ga–Zn oxides read 0.45 to 0.75, and no oxide of Hf or Zr could be checked. Other temperatures are nearly unchecked, and the cold values can be much lower still, as Si₃N₄'s was at 100 K.", "at_300_k_w_per_m_k": 0.72, "along_x_y_and_z_at_300_k_w_per_m_k": [0.717, 0.747, 0.697], "by_temperature_w_per_m_k": {"100 K": 0.339, "150 K": 0.476, "200 K": 0.582, "250 K": 0.661, "300 K": 0.72, "400 K": 0.798, "500 K": 0.843, "600 K": 0.871}}, "dielectric_response": {"method": "Perturbation theory in r²SCAN+rVV10 by our DFT code, on a shifted 2×2×2 mesh, with the ions' part from the harmonic modes at Γ. One soft mode can dominate that part in a cell.", "known_error": "These weren't themselves checked against measurements. In 356 oxide cells both constants were a median 2% above those of a method in VASP, whose static constant erred by about 25% against measured oxides. That one was 1.6 to 1.8 times too high for five of nine films with much La or Zr, and only 0.4 to 0.6 of the four highest measured constants, those of Nb₂O₅, SrTa₂O₆, LaLuO₃ and a bismuth borate.", "electronic_dielectric_constant": 3.76, "static_dielectric_constant": 13.6, "mean_born_charges_e": {"Al": 3.11, "Hf": 4.96, "O": -2.25, "Ta": 5.48}}, "run_times": ["r²SCAN+rVV10 relaxation, perturbation theory with a field and Allen–Feldman sums in our DFT code (103 atoms): 697 s on 16 vCPUs (AMD EPYC)."]}